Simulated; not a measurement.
{"reaction": "[Co(C₂H₃O₂)(H₂O)₅]²⁺ + e⁻ ⇌ [Co(C₂H₃O₂)(H₂O)₅]⁺", "what": "Reduction of Co(III) with 1 × acetate, at a net charge of +2, to Co(II), with no proton", "ligand": {"name": "acetate", "as_a_neutral_molecule": "C₂H₄O₂", "SMILES_without_its_movable_protons,_and_with_its_donors_numbered": "[O-:1]C(C)=[O:2]"}, "about": "An equilibrium in water at 25 °C and infinite dilution, of the sort that decides what wet etches, cleans and polishes dissolve and keep in solution. A complex here has one central atom, and is given in its lowest form found, with whatever number of bound waters that has. Ions and ligands are crossed to fill series, so many of these species would really precipitate, polymerise or react further, or form too slowly to be seen, and none of that is considered.", "series": ["Reduction of M(III) with 1 × acetate, at a net charge of +2, to M(II), with no proton", "Reduction of Co(III) with 1 × L, at a net charge of +2, to Co(II), with no proton", "Reduction of Co(III) with n × acetate, at a net charge of +3 − n, to Co(II), with no proton", "Reduction of Co(III) with 1 × acetate, at a net charge of q, to Co(II), with no proton"], "method": {"solvent": "There are two models of the water, both inside a continuum. The fuller one gives each solute 12 explicit outer waters, beyond any that are bound to its centre. The other has no outer waters. The continuum has no hydrogen bonds, and hydrates small or highly charged ions too weakly, so without outer waters a reaction that neutralises charge is often too favourable by many powers of ten.", "structures": "The learned potential OrbMol-v2, with a cheap continuum and corrections from DFT, searched the number of bound waters, the donors, the protons' places, the shape and the conformation. The lowest forms were then relaxed in B3LYP-D4 by PySCF, in C-PCM water with SMD's radii, with def2-SVP on H to F, def2-TZVP on heavier atoms (less the main groups' f functions), and diffuse functions on N, chalcogens and halogens. They were ranked by their free energy in ωB97M-V, the main method, less 8 kJ/mol for each bound water, which is our estimate of its gain from outer waters. The lowest was given outer waters, as were any close second and any likely form with one or two more bound waters, which may last only among outer ones. The lowest of those was then taken, by that method and the potential's vibrations, or by DFT's own where those were in doubt. It's used in every method. The model with no outer waters uses the form from which that cluster was begun, which needn't be its own lowest. Except under its clusters, a species is described below as it is with no outer waters.", "outer_waters": "The learned potential searched about 250 arrangements of the outer waters on that form, and B3LYP-D4 relaxed the whole of the likeliest cluster in which the solute keeps its protons and ligands. Its vibrations are from one-sided differences of DFT's forces, less the potential's estimate of their anharmonic error. A solute X has the chemical potential of X(H₂O)₁₂, less that of (H₂O)₁₂ at a twelfth of the liquid's concentration. One minimum so stands for the liquid's many arrangements. Bound waters may come off as it relaxes, which leaves more than 12 outer ones, and those further ones are subtracted at water's own chemical potential. The solute's conformation isn't searched again among the waters, so it may keep an inner hydrogen bond that they would really open. A free ligand, or an ion with only water's ligands, usually has the mean of two or three independent searches. Any CCSD(T) value with outer waters is ωB97M-V's, plus what CCSD(T) changes in the reaction without them, in which each proton is for this counted as H₃O⁺ less H₂O. There is none if a species has another form among the waters.", "free_energies": "All methods share the terms for nuclear motion: a rigid rotor with B3LYP-D4's unscaled harmonic vibrations, from differences of its forces, with Grimme's free-rotor entropy for modes under about 100 cm⁻¹. Small imaginary wavenumbers, which waters' nearly free turns often give, count as real. The terms include the spin's multiplicity and the symmetry number, which for a complex and its clusters is that of its donors on the nearest ideal polyhedron, halved if it's chiral and its ligand isn't. A linear complex has the whole molecule's, if that is larger. Other forms, conformers and orbital degeneracy aren't counted. Solutes are at 1 mol/L, and water is the pure liquid.", "stand_ins": "So it searched again, with a closed-shell element standing in for the centre, for the forms of [Co(C₂H₃O₂)(H₂O)₅]²⁺. DFT relaxed both results with the real element, and the second was taken if it was clearly lower or a new form.", "energies": "Final energies are single points by PySCF, in the def2-TZVPD basis with density fitting, in SMD's continuum of water at 25 °C, with SMD18's radii for Br and I and at least 2 Å for each metal. Elements past Kr have def2's scalar-relativistic core potentials, and there is no other relativity, no spin–orbit coupling and no counterpoise correction. The second continuum is C-PCM, with 1.2 times the van der Waals radii (1.32 Å for H, and at least 2.4 Å for metals) and no surface tensions. The values in a vacuum are on the same structures. There most ions with two or more negative charges don't bind their last electrons, which only the basis holds in. Open shells are unrestricted. Several fillings of the centre's open shell were tried where its levels lie close. ", "water": "With outer waters, a water molecule's chemical potential is the step from (H₂O)₁₂ to (H₂O)₁₃, by the means of about 16 searches of each. Without them, it's that of one molecule in the continuum, at 55.34 mol/L.", "protons": "With outer waters, the proton's chemical potential is calculated, as the step from (H₂O)₁₂ to H⁺(H₂O)₁₂. Without them it isn't calculated: its hydration free energy is −1112.5 kJ/mol, which Tissandier and colleagues derived from measurements (as given by Kelly, Cramer and Truhlar, J. Phys. Chem. B 111, 408).", "electrons": "The electron is at the standard hydrogen electrode, with H₂ gas at 1 bar calculated in the same method.", "properties": "Charges, spins and Wiberg's bond orders are of ωB97M-V's orbitals in SMD, in intrinsic atomic orbitals that are built on the free atoms' Hartree–Fock orbitals. The frontier levels are that calculation's too, where the lowest empty one is often a diffuse state, and the dipole is about the centre of mass.", "tests": "Of 464 species that were searched again with twice the starts, 13 came out over 14 kJ/mol lower with outer waters, which is 2.5 powers of ten in a constant, and 13 as much higher. The largest fall was 25 kJ/mol. Of 925 searches of outer waters on ions that had several, 1 ended over 25 kJ/mol above their middle one, or the lower of two. Such a stray is left out, but wouldn't be noticed in a complex with a ligand, which nearly always has only one. In 189 reactions with no outer waters, ωB97M-V/def2-QZVPPD was 2.9 kJ/mol from the main method on average (4.2% of their free energies' mean size). In 189 reactions with no outer waters, ωB97M-V by Psi4 was 0.9 kJ/mol from the main method on average (1.3% of their free energies' mean size).", "runs": "The runs below include those on rival forms, whose warnings needn't apply to the forms that are used."}, "results": [{"model": "with 12 outer waters", "equation": "[Co(C₂H₃O₂)(H₂O)₅]²⁺ + e⁻ ⇌ [Co(C₂H₃O₂)(H₂O)₅]⁺", "known_error": "Against 76 potentials that were measured, or follow from measured constants, ωB97M-V's values with 12 outer waters were 0.20 V off on average (34% of their mean size), with a mean error of +0.12. The other methods' average misses were: PBE0-D3(BJ) 0.19, r²SCAN-D4 0.31, CCSD(T) 0.08 (on 12). Between like-charged cases that differ only in the ion or the ligand, the 104 changes were off by 35% of their measured mean size, and 96% of the 83 of 0.2 V or more had the right sign. Within one oxidation state, the 46 changes were off by 14% of their measured mean size, and 100% of the 35 of 0.2 V or more had the right sign. The check of ωB97M-V, whose marks were 0.3 V, 50% and 85%, was passed. For the 13 with this case's charges, the mean error was +0.08, with a standard deviation of 0.17. For the 7 with this ion, the mean error was +0.07, with a standard deviation of 0.13. Too few have this ligand to give an error for those.", "scatter": "Independent searches of one solute's outer waters scatter by about 6 kJ/mol, which here is a standard deviation of about 0.08 in the value.", "standard potential against the hydrogen electrode, in V": {"ωB97M-V": 1.72, "PBE0-D3(BJ)": 1.93, "r²SCAN-D4": 0.96}, "agreement": "The 3 methods agree in sign, and span 0.97, or 56% of ωB97M-V's value. They share the structures and the model of the water, whose errors aren't in that spread."}, {"model": "with no outer waters", "equation": "[Co(C₂H₃O₂)(H₂O)₅]²⁺ + e⁻ ⇌ [Co(C₂H₃O₂)(H₂O)₅]⁺", "known_error": "Against 76 potentials that were measured, or follow from measured constants, ωB97M-V's values with no outer waters were 0.47 V off on average (83% of their mean size), with a mean error of +0.43. The other methods' average misses were: PBE0-D3(BJ) 0.36, r²SCAN-D4 0.27, LC-ωPBE-D3(BJ) 0.44, CCSD(T) 0.29 (on 12). Between like-charged cases that differ only in the ion or the ligand, the 104 changes were off by 29% of their measured mean size, and 99% of the 83 of 0.2 V or more had the right sign. Within one oxidation state, the 46 changes were off by 18% of their measured mean size, and 100% of the 35 of 0.2 V or more had the right sign. The check of ωB97M-V, whose marks were 0.3 V, 50% and 85%, was missed. For the 13 with this case's charges, the mean error was +0.54, with a standard deviation of 0.17. For the 7 with this ion, the mean error was +0.54, with a standard deviation of 0.31. Too few have this ligand to give an error for those.", "standard potential against the hydrogen electrode, in V": {"ωB97M-V": 2.32, "PBE0-D3(BJ)": 2.3, "r²SCAN-D4": 1.41, "LC-ωPBE-D3(BJ)": 2.14}, "agreement": "The 4 methods agree in sign, and span 0.91, or 39% of ωB97M-V's value. They share the structures and the model of the water, whose errors aren't in that spread.", "in_another_continuum": {"ωB97M-V in C-PCM": 2.69}}], "free_energy's_parts_kJ_per_mol, with H₂ as the reductant": {"ωB97M-V energy in a vacuum": 348.6, "ωB97M-V SMD solvation": 597.7, "the protons' cited hydration": -1112.5, "B3LYP-D4 nuclear motion, with spin and symmetry": -57.4, "total with no outer waters": -223.6, "ωB97M-V change to the model with outer waters": 58.0, "total with 12 outer waters": -165.6}, "species": [{"species": "[Co(C₂H₃O₂)(H₂O)₅]²⁺", "spin": "singlet", "spins_tried": ["singlet", "quintet"], "coordination_number": 6, "shape": "octahedral", "opposite_each_other": ["H₂O and H₂O", "H₂O and H₂O", "H₂O and carboxyl O of C₂H₃O₂"], "bonds_to_the_centre": [{"donor": "carboxyl O of C₂H₃O₂", "B3LYP-D4_lengths_Å": [1.874], "ωB97M-V_bond_orders": [0.47]}, {"donor": "H₂O", "B3LYP-D4_lengths_Å": [1.901, 1.918, 1.921, 1.932, 1.947], "ωB97M-V_bond_orders": [0.41, 0.35, 0.35, 0.33, 0.3]}], "ωB97M-V_charges_e": {"Co": 1.5, "C₂H₃O₂": -0.5, "H₂O, on average": 0.2}, "most_positive_proton": {"on": "O", "ωB97M-V_charge_e": 0.455, "B3LYP-D4_bond_length_Å": 0.975}, "ωB97M-V_levels_eV": {"highest filled": -10.958, "lowest empty": -1.095}, "ωB97M-V_dipole_D": 14.52, "ωB97M-V_SMD_solvation_energy_kJ_per_mol": -965.4, "B3LYP-D4_zero_point_energy_kJ_per_mol": 476.8, "symmetry_number": 4, "searched": {"relaxations by the learned potential": 528, "constitutions ranked by DFT": 32, "forms that DFT began to relax": 27}, "other_forms": [{"form": "[Co(C₂H₃O₂)(H₂O)₄]²⁺", "spin": "singlet", "shape": "octahedral", "donors": {"carboxyl O of C₂H₃O₂": 2, "H₂O": 4}, "free_energy_above_it_with_no_outer_waters_kJ_per_mol": {"ωB97M-V": 8.8, "PBE0-D3(BJ)": 11.5, "r²SCAN-D4": 11.7, "LC-ωPBE-D3(BJ)": 6.3}}, {"form": "[Co(C₂H₄O₂)(OH)(H₂O)₄]²⁺", "spin": "quintet", "shape": "octahedral", "donors": {"carboxyl O of C₂H₄O₂": 1, "H₂O": 4, "OH": 1}, "the_ligands'_movable_protons_are_on": {"carboxyl O": 1}, "free_energy_above_it_with_no_outer_waters_kJ_per_mol": {"ωB97M-V": 38.4, "PBE0-D3(BJ)": 6.7, "r²SCAN-D4": 38.1, "LC-ωPBE-D3(BJ)": 35.7}}], "B3LYP-D4_harmonic_wavenumbers_cm⁻¹": "42 50 69 80 126 138 157 170 198 203 221 232 234 248 281 290 320 340 432 446 464 499 506 525 574 615 619 630 671 679 710 788 802 832 845 874 952 1023 1043 1167 1338 1385 1405 1428 1560 1575 1588 1591 1600 1626 2596 3048 3136 3174 3686 3690 3696 3702 3732 3759 3762 3766 3768", "B3LYP-D4_atoms_Å": "Co 0.000 0.000 0.000; O 0.035 -0.923 -1.631; C 1.043 -1.553 -2.150; C 0.712 -2.340 -3.389; O 2.192 -1.540 -1.670; H 0.003 -1.788 -4.021; H 1.627 -2.577 -3.945; H 0.226 -3.278 -3.075; O -0.231 1.032 1.634; O 1.885 0.054 0.240; O 0.018 -1.674 0.942; O -1.923 -0.128 -0.135; O 0.072 1.650 -0.976; H -0.925 0.679 2.220; H 0.580 1.065 2.175; H 2.219 -0.590 -0.494; H 2.237 0.935 0.017; H -0.882 -1.969 1.175; H 0.514 -1.632 1.781; H -2.389 0.724 -0.041; H -2.175 -0.480 -1.009; H -0.490 2.351 -0.595; H -0.210 1.542 -1.903", "its_clusters_with_outer_waters": [{"hydrogen_bonds_given_to_the_outer_waters": 9, "hydrogen_bonds_taken_from_them": 2, "ωB97M-V_charge_on_them_e": 0.71, "B3LYP-D4_bonds_to_the_centre_Å": {"carboxyl O of C₂H₃O₂": [1.899], "H₂O": [1.905, 1.925, 1.927, 1.931, 1.943]}, "ωB97M-V_chemical_potential_less_that_with_no_outer_waters_kJ_per_mol": -63.1}], "the_first_cluster's_B3LYP-D4_atoms_Å": "Co 0.000 0.000 0.000; O 0.145 -1.397 -1.279; C 1.131 -1.704 -2.038; C 0.870 -2.778 -3.059; O 2.260 -1.158 -1.973; H 0.898 -2.312 -4.057; H 1.675 -3.527 -3.017; H -0.106 -3.254 -2.908; O -0.356 1.397 1.285; O 1.859 0.419 -0.014; O 0.410 -1.278 1.380; O -1.895 -0.425 0.066; O -0.328 1.292 -1.391; H -0.745 1.050 2.141; H 0.464 1.881 1.578; H 2.212 -0.130 -0.785; H 2.043 1.379 -0.236; H -0.425 -1.603 1.825; H 0.941 -0.836 2.102; H -2.398 0.426 0.005; H -2.182 -0.950 -0.742; H -1.124 1.811 -1.123; H -0.609 0.845 -2.255; O -5.430 -1.776 -2.376; H -5.778 -1.132 -3.013; H -5.896 -1.577 -1.548; O -1.933 -1.856 2.558; H -2.366 -1.507 1.758; H -1.799 -1.053 3.113; O -1.198 0.118 -3.564; H -1.756 0.708 -4.092; H -1.815 -0.537 -3.157; O 2.565 2.935 -0.443; H 3.325 2.833 -1.081; H 1.903 3.476 -0.900; O -2.729 -1.665 -2.121; H -2.405 -2.574 -2.225; H -3.716 -1.711 -2.217; O 1.888 2.570 2.204; H 2.318 2.848 1.364; H 1.781 3.373 2.736; O -2.033 2.315 5.492; H -2.356 1.907 6.311; H -2.794 2.812 5.152; O 4.574 2.444 -2.149; H 4.231 1.757 -2.775; H 4.844 3.188 -2.709; O -2.794 2.095 -0.453; H -2.887 2.753 0.255; H -3.527 2.265 -1.066; O 3.523 0.509 -3.788; H 4.190 0.011 -4.284; H 3.082 -0.157 -3.216; O -1.079 0.491 3.680; H -0.141 0.317 3.906; H -1.422 1.135 4.347; O 1.672 0.035 3.358; H 1.943 0.913 3.010; H 2.449 -0.337 3.802"}, {"species": "[Co(C₂H₃O₂)(H₂O)₅]⁺", "spin": "quartet", "spins_tried": ["quartet"], "ωB97M-V_⟨S²⟩": 3.754, "coordination_number": 6, "shape": "octahedral", "opposite_each_other": ["H₂O and H₂O", "H₂O and H₂O", "H₂O and carboxyl O of C₂H₃O₂"], "bonds_to_the_centre": [{"donor": "carboxyl O of C₂H₃O₂", "B3LYP-D4_lengths_Å": [2.058], "ωB97M-V_bond_orders": [0.21]}, {"donor": "H₂O", "B3LYP-D4_lengths_Å": [2.112, 2.135, 2.14, 2.144, 2.15], "ωB97M-V_bond_orders": [0.17, 0.15, 0.15, 0.15, 0.15]}], "ωB97M-V_charges_e": {"Co": 1.42, "C₂H₃O₂": -0.75, "H₂O, on average": 0.07}, "ωB97M-V_spin_on_the_centre": 2.8, "most_positive_proton": {"on": "O", "ωB97M-V_charge_e": 0.433, "B3LYP-D4_bond_length_Å": 0.971}, "ωB97M-V_levels_eV": {"highest filled": -10.037, "lowest empty": 0.465}, "ωB97M-V_dipole_D": 15.59, "ωB97M-V_SMD_solvation_energy_kJ_per_mol": -367.7, "B3LYP-D4_zero_point_energy_kJ_per_mol": 453.3, "symmetry_number": 4, "searched": {"relaxations by the learned potential": 704, "constitutions ranked by DFT": 52, "forms that DFT began to relax": 22}, "other_forms": [{"form": "[Co(C₂H₃O₂)(H₂O)₄]⁺", "spin": "quartet", "shape": "octahedral", "donors": {"carboxyl O of C₂H₃O₂": 2, "H₂O": 4}, "free_energy_above_it_with_no_outer_waters_kJ_per_mol": {"ωB97M-V": -0.3, "PBE0-D3(BJ)": 1.8, "r²SCAN-D4": 2.9, "LC-ωPBE-D3(BJ)": -2.8}}, {"form": "[Co(C₂H₃O₂)(H₂O)₃]⁺", "spin": "quartet", "shape": "trigonal bipyramidal", "donors": {"carboxyl O of C₂H₃O₂": 2, "H₂O": 3}, "free_energy_above_it_with_no_outer_waters_kJ_per_mol": {"ωB97M-V": 16.7, "PBE0-D3(BJ)": 13.2, "r²SCAN-D4": 19.4, "LC-ωPBE-D3(BJ)": 7.4}}], "B3LYP-D4_harmonic_wavenumbers_cm⁻¹": "17 36 51 66 81 85 96 102 116 122 130 135 138 148 161 179 210 236 257 296 307 323 338 387 395 399 412 438 516 523 544 554 556 604 627 668 923 1013 1024 1046 1343 1404 1424 1449 1544 1579 1579 1581 1585 1602 2989 3043 3124 3161 3749 3750 3752 3753 3801 3824 3826 3828 3828", "B3LYP-D4_atoms_Å": "Co 0.000 0.000 0.000; O -0.009 -1.070 -1.758; C 0.983 -1.634 -2.335; C 0.666 -2.470 -3.555; O 2.175 -1.532 -1.940; H 0.052 -1.887 -4.259; H 1.579 -2.819 -4.054; H 0.066 -3.341 -3.243; O -0.065 1.164 1.795; O 2.108 0.048 0.129; O 0.109 -1.846 1.098; O -2.140 -0.130 0.021; O -0.111 1.852 -1.058; H -0.953 1.422 2.090; H 0.356 0.760 2.570; H 2.314 -0.540 -0.665; H 2.503 0.913 -0.058; H -0.694 -2.390 1.061; H 0.309 -1.749 2.043; H -2.603 0.711 -0.130; H -2.500 -0.743 -0.640; H -0.105 2.645 -0.498; H -0.880 1.951 -1.642", "its_clusters_with_outer_waters": [{"hydrogen_bonds_given_to_the_outer_waters": 9, "hydrogen_bonds_taken_from_them": 4, "ωB97M-V_charge_on_them_e": 0.32, "B3LYP-D4_bonds_to_the_centre_Å": {"carboxyl O of C₂H₃O₂": [2.095], "H₂O": [2.083, 2.129, 2.134, 2.157, 2.203]}, "ωB97M-V_chemical_potential_less_that_with_no_outer_waters_kJ_per_mol": -12.1}], "the_first_cluster's_B3LYP-D4_atoms_Å": "Co 0.000 0.000 0.000; O -0.159 -1.182 -1.723; C 0.701 -1.993 -2.220; C 0.270 -2.750 -3.456; O 1.848 -2.164 -1.740; H 0.077 -2.030 -4.267; H 1.036 -3.466 -3.778; H -0.676 -3.277 -3.256; O 0.093 1.255 1.752; O 2.109 -0.309 0.110; O -0.278 -1.722 1.221; O -2.172 0.336 -0.141; O 0.222 1.748 -1.110; H -0.731 1.791 1.804; H 0.166 0.711 2.573; H 2.187 -1.044 -0.565; H 2.601 0.474 -0.256; H -1.231 -1.984 1.230; H -0.044 -1.516 2.154; H -2.337 1.243 0.209; H -2.424 0.338 -1.092; H 0.067 2.634 -0.713; H -0.073 1.802 -2.049; O 3.132 -0.842 2.602; H 2.823 -0.652 1.682; H 3.735 -0.116 2.821; O -0.467 1.819 -3.751; H -0.893 2.649 -4.014; H -1.205 1.173 -3.635; O -0.084 4.294 -0.038; H 0.247 4.715 -0.871; H 0.711 4.141 0.517; O 6.082 1.883 -0.613; H 6.486 2.705 -0.291; H 6.404 1.201 -0.002; O 2.031 3.179 1.377; H 2.472 3.451 2.196; H 1.410 2.453 1.629; O -2.091 2.787 1.107; H -2.750 3.280 1.618; H -1.522 3.457 0.662; O 2.344 2.966 -3.159; H 1.599 2.396 -3.417; H 2.682 2.581 -2.314; O -2.259 -0.067 -2.884; H -2.881 -0.635 -3.362; H -1.514 -0.653 -2.579; O 3.322 1.962 -0.749; H 2.976 2.490 0.009; H 4.304 1.962 -0.662; O 0.893 5.192 -2.427; H 1.483 5.960 -2.402; H 1.467 4.432 -2.704; O -2.980 -2.056 0.954; H -2.911 -1.137 0.607; H -3.512 -1.985 1.761; O 0.632 -0.650 3.596; H 0.507 -0.804 4.544; H 1.605 -0.731 3.410"}], "run_times": ["a search by a learned potential (OrbMol-v2, with a cheap continuum), with single points and forces by B3LYP-D4 in C-PCM water in PySCF, 4 runs (23 to 26 atoms): 567 to 1,392 s each on 8 vCPUs (AMD EPYC, Intel Xeon).", "relaxation of the likeliest forms by B3LYP-D4 in C-PCM water, in PySCF, 6 runs (20 to 23 atoms): 1,097 to 2,565 s each on 8 vCPUs (AMD EPYC, Intel Xeon).", "a search by a learned potential (OrbMol-v2, with a cheap continuum and a closed-shell stand-in for the centre), with single points and forces by B3LYP-D4 in C-PCM water in PySCF (23 atoms): 1,026 s on 8 vCPUs (AMD EPYC).", "a search by a learned potential (OrbMol-v2, with a cheap continuum), with single points by B3LYP-D4 in C-PCM water in PySCF, 3 runs (3 to 23 atoms): 18 to 766 s each on 8 vCPUs (AMD EPYC).", "relaxation of the likeliest forms by B3LYP-D4 in C-PCM water, in PySCF (3 atoms): 17 s on 4 vCPUs (AMD EPYC).", "vibrations by B3LYP-D4 in C-PCM water, in PySCF, 2 runs (2 to 3 atoms): 5 to 7 s each on 4 vCPUs (AMD EPYC).", "def2-TZVPD single points in PySCF, in four functionals in SMD water, and in ωB97M-V also in C-PCM and a vacuum, 17 runs (2 to 23 atoms): 5 to 1,511 s each on 4 vCPUs (AMD EPYC, Intel Xeon).", "vibrations by B3LYP-D4 in C-PCM water, in PySCF, 6 runs (17 to 23 atoms): 258 to 768 s each on 16 vCPUs (AMD EPYC).", "a search of outer waters by a learned potential (OrbMol-v2, with a cheap continuum), 2 runs (59 atoms): 1,276 to 1,298 s each on 32 vCPUs (AMD EPYC).", "relaxation with outer waters by B3LYP-D4 in C-PCM water, in PySCF (59 atoms): 2,001 s on 16 vCPUs (AMD EPYC).", "vibrations with outer waters by B3LYP-D4 in C-PCM water, in PySCF, 7 runs (59 atoms): 1,719 to 2,549 s each on 32 vCPUs (AMD EPYC).", "def2-TZVPD single points in PySCF, in three functionals in SMD water, 2 runs (59 atoms): 902 to 1,177 s each on 32 vCPUs (AMD EPYC, Intel Xeon).", "relaxation with outer waters by B3LYP-D4 in C-PCM water, in PySCF (59 atoms): 1,647 s on 32 vCPUs (Intel Xeon).", "relaxation by B3LYP-D4 in C-PCM water, in PySCF (2 atoms): 17 s on 4 vCPUs (AMD EPYC)."]}